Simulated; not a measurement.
{"material": "amorphous Si₁₉In₁₄As₇Se₆₀", "family": "selector and phase-change alloys", "design": {"base": "Se", "second": "Si", "second_percent": 19, "third": "As", "third_percent": 7, "fourth": "In", "fourth_percent": 14}, "nominal_atomic_percent": {"As": 7.0, "In": 14.0, "Se": 60.0, "Si": 19.0}, "method": "One cell of this glass, which learned potentials quenched from the melt and DFT then relaxed. One cell's values scatter about the glass's. The melts were cooled under a load, which was chosen to bring six trial glasses near their measured densities. So fast a quench leaves more disorder than a real glass has, and the composition may really crystallise or unmix. VASP then calculated the cells in r²SCAN+rVV10 at one k-point, without spin. A cell counts as relaxed if no force is over 0.15 eV/Å. A learned potential proposes how the ions follow a strain or a field, and directions in which it slides are pinned. That can leave one cell's modulus a fifth too high. The moduli are Voigt's averages, an upper bound. Neighbours are counted within 0.4 Å of the sum of their covalent radii but not across four-membered rings, and their means are over the atoms. The mean bond length averages each kind of bond's median. The formation energy is from the elements' crystals and molecules, whose runs had their own cutoff and k-meshes, with no correction. The electrons' responses are plain r²SCAN's. The spectrum is of independent electrons on a finer mesh, with the empty bands raised by HSE06's shift. Tauc's line is fitted where α is 100,000 to 400,000 per cm. The index is at 1550 nm, from that spectrum alone. The index leaves out the defects' absorption, below the Tauc gap or under 0.25 eV in r²SCAN. A nearly gapless cell's index can be a fifth from the others'.", "check_against_measurements": {"summary": "Against measurements on chalcogenide films and glasses, this method's mean error, and its root-mean-square error in a change, were: density 3% low and 4% (32 cases, and 1 with no value); Young's modulus 14% low and 20% (32 cases); index 7% high and 11% (18 cases); dielectric constant κ 4% high and 24% (8 cases, and 2 with no value); Tauc gap 22% low and 29% (27 cases). Over amorphous materials of all sorts, they were 1% high and 2% for 50 bond lengths, and 1% high and 13% for 53 coordination numbers. Between like materials the Tauc gap did no better than predicting no change. There were too few cases to judge dielectric constant κ. No formation energy or thermal conductivity was compared.", "properties": {"density": {"bar": "met", "least_change_taken_as_resolved": "10%"}, "Young's modulus": {"bar": "missed, with an error in a change of 20%, against a bar of 13% and 44% for predicting no change", "least_change_taken_as_resolved": "22%"}, "refractive index": {"bar": "missed, with an error in a change of 11%, against a bar of 3.5% and 22% for predicting no change", "least_change_taken_as_resolved": "13%"}, "mean bond length": {"bar": "missed, with an error in a change of 2.7% among films, against a bar of 2% and 22% for predicting no change", "least_change_taken_as_resolved": "4%"}, "mean coordination number": {"bar": "missed, with an error in a change of 13% (15% among films), against a bar of 10% and 69% for predicting no change", "least_change_taken_as_resolved": "17%"}}, "failed": {"Tauc gap, between like materials": "an error in a change of 29%, against a bar of 9% and 24% for predicting no change"}}, "atoms_in_the_cell": {"As": 7, "In": 15, "Se": 61, "Si": 19}, "density_g_per_cm3": 4.208, "youngs_modulus_gpa": 20.399, "mean_coordination": 2.902, "mean_bond_length_angstrom": 2.449, "formation_energy_ev_per_atom": -0.415, "static_dielectric_constant": 9.862, "refractive_index": 2.423, "tauc_gap_ev": 1.767, "bulk_modulus_gpa": 16.425, "shear_modulus_gpa": 7.888, "electronic_dielectric_constant": 5.881, "hse06_gap_between_levels_at_gamma_ev": 1.774, "failures": [], "structure_from_the_learned_potential": {"cubic_cell_side_angstrom": 14.384, "positions_angstrom": {"As": [[5.374, 0.502, 2.368], [12.685, 11.712, 11.997], [7.087, 12.73, 7.482], [4.148, 1.4, 0.318], [6.173, 0.701, 7.481], [6.581, 2.24, 3.587], [10.815, 8.296, 8.635]], "In": [[13.387, 14.198, 12.307], [10.661, 11.702, 10.307], [3.445, 9.68, 7.726], [0.21, 3.639, 10.195], [2.821, 2.073, 7.41], [13.328, 1.105, 8.005], [1.534, 5.911, 13.253], [7.687, 6.677, 9.809], [0.337, 11.196, 10.398], [7.644, 1.783, 14.261], [12.308, 7.888, 6.521], [4.461, 10.619, 12.225], [8.636, 1.855, 9.798], [2.268, 6.092, 2.605], [0.941, 2.35, 0.155]], "Se": [[10.652, 10.598, 7.998], [8.35, 1.691, 6.835], [3.662, 12.213, 0.984], [10.129, 7.649, 4.429], [5.516, 5.395, 10.15], [6.424, 9.42, 3.346], [13.011, 13.394, 3.698], [4.424, 3.177, 3.478], [1.986, 8.087, 6.42], [2.084, 4.96, 4.932], [13.075, 5.629, 5.496], [9.919, 10.746, 3.017], [5.033, 13.147, 11.894], [9.132, 8.237, 11.673], [10.304, 14.251, 9.147], [2.175, 6.23, 9.707], [2.775, 11.745, 9.193], [3.343, 11.062, 4.662], [8.099, 11.698, 10.995], [4.727, 6.523, 1.888], [12.822, 1.135, 0.253], [1.397, 8.535, 2.745], [14.36, 12.076, 1.037], [11.145, 5.521, 13.08], [0.549, 4.907, 1.067], [8.752, 7.475, 7.66], [8.764, 7.676, 1.073], [1.826, 3.481, 12.242], [7.82, 3.588, 1.888], [1.62, 14.279, 12.811], [4.778, 8.956, 10.156], [11.887, 2.042, 6.021], [0.506, 3.235, 7.612], [3.869, 7.013, 13.15], [12.778, 1.738, 10.567], [6.746, 12.658, 5.075], [7.652, 5.184, 13.137], [1.875, 10.488, 12.761], [12.332, 8.704, 1.488], [6.184, 1.222, 9.83], [14.165, 9.018, 9.027], [4.778, 3.688, 7.248], [6.308, 9.708, 13.821], [5.791, 6.33, 5.397], [2.554, 0.748, 9.646], [2.769, 14.212, 6.083], [5.905, 9.643, 7.004], [14.12, 13.037, 7.906], [13.098, 9.911, 5.08], [5.495, 2.6, 13.175], [1.377, 1.104, 2.403], [6.993, 13.738, 0.852], [9.349, 4.384, 5.11], [13.034, 5.659, 9.695], [11.473, 4.537, 2.331], [9.509, 4.356, 9.934], [10.458, 12.929, 5.689], [9.897, 10.972, 13.861], [14.222, 7.687, 12.519], [9.935, 1.047, 3.029], [9.666, 1.946, 12.62]], "Si": [[10.21, 9.482, 1.154], [1.958, 13.606, 8.094], [4.886, 13.614, 14.043], [4.93, 7.73, 3.773], [0.13, 7.22, 10.349], [11.426, 0.341, 4.665], [11.17, 5.609, 4.352], [4.279, 4.636, 5.276], [9.505, 4.198, 12.209], [11.586, 9.275, 3.594], [4.02, 6.932, 10.913], [8.131, 10.195, 12.631], [14.011, 14.224, 1.816], [9.261, 6.756, 13.465], [1.764, 12.385, 14.051], [9.114, 13.931, 7.209], [9.77, 3.309, 3.165], [5.576, 10.685, 5.053], [2.866, 8.8, 4.428]]}}, "structure_relaxed_by_dft": {"cubic_cell_side_angstrom": 14.419, "positions_angstrom": {"As": [[5.38, 0.45, 2.472], [12.711, 11.772, 11.969], [7.125, 12.734, 7.553], [4.128, 1.313, 0.407], [6.148, 0.652, 7.57], [6.621, 2.25, 3.582], [10.814, 8.307, 8.7]], "In": [[13.449, 14.264, 12.313], [10.648, 11.753, 10.295], [3.518, 9.748, 7.62], [0.209, 3.73, 10.173], [2.849, 2.104, 7.32], [13.383, 1.106, 8.054], [1.461, 6.005, 13.231], [7.683, 6.626, 9.889], [0.308, 11.303, 10.311], [7.677, 1.692, 14.317], [12.375, 7.951, 6.609], [4.465, 10.61, 12.269], [8.645, 1.828, 9.857], [2.292, 6.136, 2.547], [0.835, 2.461, 0.116]], "Se": [[10.631, 10.599, 7.987], [8.299, 1.69, 6.896], [3.626, 12.217, 1.003], [10.18, 7.679, 4.499], [5.461, 5.402, 10.246], [6.435, 9.48, 3.317], [13.045, 13.493, 3.7], [4.472, 3.21, 3.414], [2.108, 7.988, 6.449], [2.117, 4.958, 4.878], [13.112, 5.664, 5.563], [9.97, 10.748, 2.996], [5.083, 13.162, 11.98], [9.181, 8.138, 11.735], [10.351, 14.298, 9.168], [2.136, 6.299, 9.734], [2.833, 11.769, 9.168], [3.383, 11.031, 4.832], [8.062, 11.548, 10.948], [4.764, 6.564, 1.826], [12.792, 1.198, 0.209], [1.409, 8.582, 2.776], [14.372, 12.206, 0.996], [11.165, 5.398, 13.212], [0.47, 5.018, 1.029], [8.804, 7.377, 7.727], [8.798, 7.646, 1.097], [1.804, 3.551, 12.253], [7.89, 3.56, 1.871], [1.653, 14.416, 12.852], [4.822, 9.004, 10.157], [11.887, 2.044, 6.104], [0.511, 3.244, 7.595], [3.791, 7.142, 13.169], [12.815, 1.797, 10.595], [6.761, 12.692, 5.144], [7.67, 5.1, 13.214], [1.838, 10.603, 12.748], [12.372, 8.677, 1.514], [6.162, 1.294, 9.892], [14.173, 9.096, 8.958], [4.833, 3.71, 7.195], [6.328, 9.662, 13.857], [5.832, 6.36, 5.343], [2.667, 0.771, 9.581], [2.749, 14.253, 6.01], [6.036, 9.616, 7.037], [14.214, 13.06, 7.924], [13.133, 9.963, 5.097], [5.485, 2.648, 13.422], [1.291, 1.251, 2.389], [7.011, 13.723, 0.969], [9.376, 4.39, 5.146], [13.043, 5.736, 9.631], [11.544, 4.563, 2.408], [9.53, 4.329, 10.002], [10.464, 12.975, 5.704], [9.936, 10.9, 13.848], [14.168, 7.788, 12.476], [9.973, 1.07, 3.073], [9.682, 1.844, 12.631]], "Si": [[10.252, 9.456, 1.151], [2.034, 13.644, 8.062], [4.923, 13.596, 14.133], [4.956, 7.76, 3.725], [0.086, 7.311, 10.315], [11.444, 0.359, 4.714], [11.207, 5.633, 4.428], [4.324, 4.66, 5.221], [9.527, 4.116, 12.275], [11.632, 9.279, 3.623], [3.999, 7.01, 10.937], [8.146, 10.111, 12.637], [13.998, 14.355, 1.798], [9.282, 6.673, 13.543], [1.764, 12.485, 14.061], [9.123, 13.97, 7.245], [9.823, 3.334, 3.195], [5.662, 10.671, 5.106], [2.902, 8.768, 4.448]]}}, "run_times": ["melt and quench on a learned NEP in LAMMPS, and an anneal on PET-MAD-S 1.6, 6 runs (98 to 102 atoms): 1,033 to 1,262 s each on 4 vCPUs (AMD EPYC).", "r²SCAN+rVV10 relaxation in VASP, 6 runs (98 to 102 atoms): 367 to 1,072 s each on 16 vCPUs (AMD EPYC, Intel Xeon).", "r²SCAN response to a field in VASP, 4 runs (98 to 102 atoms): 942 to 2,856 s each on 16 vCPUs (AMD EPYC, Intel Xeon).", "r²SCAN+rVV10 force constants in VASP, 4 runs (98 to 102 atoms): 541 to 968 s each on 16 vCPUs (AMD EPYC).", "r²SCAN+rVV10 elastic constants in VASP, 6 runs (98 to 102 atoms): 629 to 1,277 s each on 16 vCPUs (AMD EPYC, Intel Xeon).", "HSE06 levels in VASP, 4 runs (98 to 102 atoms): 155 to 253 s each on 16 vCPUs (AMD EPYC, Intel Xeon).", "r²SCAN optical spectrum in VASP, 4 runs (98 to 102 atoms): 356 to 568 s each on 16 vCPUs (AMD EPYC, Intel Xeon)."]}